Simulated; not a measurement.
{"formula": "BaTeSe", "space_group": "Cc", "property": "relaxed structure and formation energy", "method": {"name": "r²SCAN+rVV10", "program": "dft"}, "notes": ["A learned potential took the relaxation's first steps, and DFT finished it. No distortion of lower symmetry was looked for, except any that an order of spins or orbitals brings, so the crystal may be unstable against one.", "The values with spin–orbit coupling rest on a further run, with no atom moved. All the others leave it out.", "The hull is built from a list of measured and predicted phases of these elements, in the same method. Most of those were relaxed by a learned potential and then loosely by DFT, which in a few left the potential's cell as it was.", "The formation energy is relative to bcc Ba, trigonal Te and trigonal Se.", "Our list of phases has no other structure of this formula, so none was compared.", "Without spin–orbit coupling, a narrow gap in r²SCAN+rVV10 of a compound of Sb, Te, Hg or Tl can be too wide as well as too narrow."], "structure": {"cell": {"a": 5.11, "b": 10.216, "c": 8.852, "beta": 106.94}, "sites": [["Ba", "4a", 0, 0.1399, 0], ["Te", "4a", 0.1367, 0.3947, 0.778], ["Se", "4a", 0.3476, 0.1114, 0.7196]], "relaxed_in": "r²SCAN+rVV10", "before_relaxation": {"source": "a calculated one from the Alexandria database", "space_group": "Cc", "cell": {"a": 5.23, "b": 10.156, "c": 9.036, "beta": 106.66}, "sites": [["Ba", "4a", 0, 0.138, 0], ["Te", "4a", 0.1336, 0.3937, 0.7741], ["Se", "4a", 0.3396, 0.1137, 0.7165]]}}, "values": {"formation_energy_eV_per_atom": -1.497, "energy_above_hull_meV_per_atom": 100, "cohesive_energy_eV_per_atom": 3.97, "band_gap_eV": 0.76, "gap_is_direct": false, "least_direct_gap_eV": 0.82, "density_g_per_cm3": 5.17, "volume_Å3_per_atom": 36.84, "magnetic_order": "none", "formation_energy_with_spin_orbit_eV_per_atom": -1.494, "band_gap_with_spin_orbit_eV": 0.69, "least_direct_gap_with_spin_orbit_eV": 0.75, "dimensions_of_bonding": 3, "is_polar": true, "nearest_neighbours_Å": {"Te–Se": 2.63, "Ba–Te": 3.38}, "neighbours": {"Ba": "4 Te at 3.38 to 3.51 Å and 4 Se at 3.39 to 3.54 Å", "Te": "1 Se at 2.63 Å and 4 Ba at 3.38 to 3.51 Å", "Se": "1 Te at 2.63 Å and 4 Ba at 3.39 to 3.54 Å"}, "lowest_mixture_of_other_formulas": [{"formula": "BaSe", "space_group": "Fm-3m", "share_of_atoms": 0.667, "formation_energy_eV_per_atom": -2.395, "structure_is_from": "the Materials Project"}, {"formula": "Te", "share_of_atoms": 0.333}], "energy_above_that_mixture_meV_per_atom": 100}, "notes_on_the_results": {"notes": ["Through its 4 Se, Ba shares corners with 12 Ba (Ba–Se–Ba 91 to 134°). That count leaves out Te.", "No moments survive from a start with parallel spins.", "The band gap is indirect, from a point near k = (0.43, 0.51, 0.25) to the zone-boundary point k = (0, 1, 0). The least direct gap lies at the zone-boundary point k = (0, 1, 0). Here k is in the reciprocal axes of the conventional cell."], "on_the_method": {"known_error": "On compounds with a large volume per atom in our tests, it missed measured formation enthalpies by 0.06 eV per atom and volumes by 1.7% on average. Its competing phases and elements may have used any of our builds. Put on one zero, their energies agreed within 0.13 meV per atom in nine of ten, but about one magnetic run in fifty ended in another state."}}, "run_times": {"relaxation_and_ground_state": ["The learned potential PET-MAD, first guess at the structure, which DFT may not use (6 atoms): 14 s on 4 vCPUs (AMD EPYC).", "r²SCAN+rVV10 single point, 2 runs (6 atoms): 12 s (60 k-points) and 14 s (45 k-points, spin-polarised) on 4 vCPUs (AMD EPYC).", "r²SCAN+rVV10 relaxation, 2 runs (6 atoms): 11 s (192 k-points, 2 steps) and 15 s (96 k-points, 9 steps) on 16 vCPUs.", "r²SCAN+rVV10 single point with band energies (6 atoms, 96 k-points, bands at 180 k-points): 16 s on 16 vCPUs (AMD EPYC).", "r²SCAN+rVV10 single point with band energies, 3 runs (6 atoms, 96 k-points): from 15 s (bands at 15 k-points) to 22 s (bands at 43 k-points) on 4 vCPUs, summing to 52 s.", "r²SCAN+rVV10+SOC single point with band energies (6 atoms, 60 k-points, bands at 10 k-points): 11 s on 16 vCPUs (AMD EPYC).", "Together these used 20 vCPU-minutes."]}}